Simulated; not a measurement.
{"material": "amorphous ZrO₂", "defect": "interstitial O", "method": "These results are calculated by density functional theory, in the hybrid HSE06 unless a key names another functional. The film is modelled by 6 periodic cells, with no surface, which were chosen from 12 for a low energy and a wide gap. First the learned potential PET-MAD-S 1.6 quenched them from the melt at about 70 K/ps, with springs to keep hot anions from pairing. r²SCAN then aged each by keeping whichever of over 100 local disturbances lowered it, and r²SCAN+rVV10 relaxed it to zero stress. Plain r²SCAN then relaxed its atoms once more. Each site is a random hollow of a cell. The film only relaxes about the defect, and isn't melted or annealed with it. The search can move the defect by a bond or more, and to another place at each charge. Our plane-wave PAW DFT code relaxed each charge at fixed volume and spin, first in r²SCAN (500 eV) from distorted starts and from the neighbouring charges' structures, and then in HSE06 (450 eV) from the best of those, at Γ. Spin–orbit coupling and zero-point motion are left out. Charged cells have Kumagai and Oba's correction, and vertical levels that of Gake et al., both in our own code, with the film's dielectric constants from perturbation theory in r²SCAN, at Γ in one to three of its cells.", "known_error": "In our tests, mostly on vacancies, H and main-group guests in oxides and nitrides, a site's thermodynamic level in HSE06 moved by 0.05 eV in VASP at the same structures (root mean square), by 0.2 in a cell four times as large, and by 0.2 with 60% more starts, which moved a mean of six sites by 0.1. Most hardly moved, and a few by 1 eV or more. Those starts moved HSE06's vertical levels by 0.4 eV, and formation energies in both HSE06 and r²SCAN by 0.2, apart from two sites in Si₃N₄. Where we compared them, HSE06's gaps of such cells lay from about 1.5 eV under measured ones (SiO₂ and AlN) to about 1 over (Nb₂O₅), so whether a level near an edge is in a real film's gap isn't settled.", "check_against_measurements": "In HSE06, eleven vertical levels in amorphous oxides were 0.9 eV from measured absorption, photoemission and detrapping energies (root mean square), which misses our bar of 0.6, though an absorption also has the attraction that these leave out. The error in a change was 1.2 eV, against 2.1 for predicting none. HSE06's thermodynamic levels in two silicate glasses failed against redox potentials in melts: under 80% of pairs were in order, and changes were worse than predicting none. A melt compensates each charge and these cells don't, and the errors follow the defect's charge, by about 1 eV for each unit.", "definitions": "A level is the Fermi level at which two relaxed charges are equal in energy, whatever barrier lies between them. A vertical level keeps the atoms of its first charge, and has no attraction between electron and hole. Each method's edges are its own highest filled and lowest empty levels of the same cell with nothing added. They can be tail states, and they and the film's own traps can lie on the miscoordinated atoms that a fast quench leaves. U is the level at which a charge gains an electron less that at which it loses one. It is given only at sites where every carrier is on or beside the defect, so its mean needn't be the difference of the mean levels. A carrier counts as spread if under about half of it lies in a sphere of 15 atoms' volume. So small a cell can't hold a shallow, hydrogen-like state. A state with no unpaired electron is spin-restricted. Each method has its own state of each charge, which is the lowest that it found, except that one with a spread carrier has to be 0.7 eV lower to count, and one with a carrier trapped elsewhere 0.5 eV. Charges that weren't tried can be lower, as the film itself can trap further carriers. A bond is any contact within 0.45 Å of the covalent radii's sum that no third atom bridges at over 80°. Formation energies have the Fermi level at the method's own valence edge, and exchange atoms with O₂ molecules. They leave out what the glass itself gained, where undoing the defect shows a gain. An atom's spin or share is that in its Voronoi cell.", "charges_tried": ["+1", "0", "−1", "−2"], "site": "6 of 6", "place_angstrom": [0.17, 9.21, 6.58], "the_host_cells_atoms_by_number_of_bonds_in_r2scan": {"O": {"2": 3, "3": 46, "4": 23}, "Zr": {"5": 1, "6": 15, "7": 19, "8": 1}}, "structure_before_relaxing_made_from_the_r2scan_host": {"lattice_angstrom": [[10.994, 0.081, 0.074], [0.081, 10.905, 0.126], [0.074, 0.126, 11.398]], "positions_angstrom": {"O1": [4.86, 6.27, 2.72], "O2": [1.33, 9.78, 9.16], "O3": [1.56, 4.63, 2.19], "O4": [8.63, 9.08, 5.44], "O5": [1.15, 8.59, 0.86], "O6": [3.17, 3.55, 7.18], "O7": [1.29, 1.63, 1.76], "O8": [3.25, 0.79, 4.55], "O9": [8.78, 1.88, 11.35], "O10": [1.94, 6.89, 8.3], "O11": [4.23, 0.2, 7.14], "O12": [4.74, 4.0, 4.58], "O13": [1.36, 8.25, 5.72], "O14": [10.68, 7.02, 3.38], "O15": [9.12, 9.49, 0.29], "O16": [6.85, 5.17, 5.95], "O17": [9.93, 2.84, 2.06], "O18": [4.96, 5.86, 8.53], "O19": [7.55, 9.6, 9.31], "O20": [2.74, 5.62, 5.71], "O21": [7.05, 10.8, 6.62], "O22": [7.15, 7.21, 10.56], "O23": [6.08, 8.7, 4.34], "O24": [2.41, 1.27, 8.63], "O25": [8.53, 10.79, 3.04], "O26": [8.61, 3.41, 7.22], "O27": [5.68, 0.13, 3.44], "O28": [7.58, 5.42, 1.07], "O29": [0.25, 1.06, 4.26], "O30": [7.29, 3.99, 10.38], "O31": [9.87, 10.48, 9.27], "O32": [3.7, 9.11, 5.3], "O33": [3.99, 8.4, 8.26], "O34": [10.1, 6.32, 1.08], "O35": [4.88, 6.81, 5.82], "O36": [9.74, 4.17, 11.08], "O37": [2.22, 6.03, 0.09], "O38": [5.79, 3.35, 7.77], "O39": [5.4, 1.76, 5.48], "O40": [8.26, 4.4, 3.23], "O41": [3.13, 10.69, 11.05], "O42": [10.56, 3.95, 4.82], "O43": [4.65, 7.76, 10.76], "O44": [3.84, 3.52, 2.21], "O45": [0.65, 4.57, 8.17], "O46": [1.56, 3.14, 10.99], "O47": [7.77, 1.54, 8.84], "O48": [0.28, 0.12, 0.01], "O49": [0.97, 2.34, 6.91], "O50": [8.19, 2.13, 5.07], "O51": [9.76, 0.25, 6.69], "O52": [10.43, 7.45, 10.1], "O53": [6.68, 10.76, 0.66], "O54": [9.17, 5.47, 8.89], "O55": [4.88, 5.27, 11.4], "O56": [10.93, 6.08, 6.26], "O57": [7.51, 7.74, 2.2], "O58": [3.2, 4.48, 9.71], "O59": [2.13, 3.36, 4.54], "O60": [9.99, 8.19, 7.39], "O61": [2.49, 6.91, 3.2], "O62": [8.65, 6.5, 4.8], "O63": [4.62, 2.54, 10.69], "O64": [10.85, 9.64, 4.29], "O65": [10.77, 2.22, 9.39], "O66": [2.59, 9.57, 2.97], "O67": [6.43, 2.47, 2.07], "O68": [5.2, 10.3, 9.78], "O69": [3.85, 0.82, 1.68], "O70": [1.78, 10.8, 6.7], "O71": [5.13, 8.7, 1.71], "O72": [6.96, 8.06, 7.41], "Zr73": [1.81, 3.17, 8.94], "Zr74": [4.86, 4.76, 6.45], "Zr75": [8.81, 6.31, 2.68], "Zr76": [0.59, 2.77, 3.28], "Zr77": [10.78, 2.15, 0.3], "Zr78": [8.27, 11.0, 10.63], "Zr79": [2.06, 10.68, 1.35], "Zr80": [8.59, 9.63, 7.56], "Zr81": [4.85, 0.69, 11.36], "Zr82": [5.99, 8.37, 9.26], "Zr83": [1.09, 4.3, 6.12], "Zr84": [8.92, 3.3, 9.26], "Zr85": [1.01, 6.73, 1.73], "Zr86": [5.31, 10.55, 5.5], "Zr87": [2.97, 1.64, 6.38], "Zr88": [1.74, 10.13, 4.79], "Zr89": [10.83, 6.56, 8.28], "Zr90": [9.38, 0.24, 4.6], "Zr91": [4.16, 8.17, 3.35], "Zr92": [8.58, 4.17, 5.24], "Zr93": [4.9, 2.08, 3.3], "Zr94": [6.91, 7.29, 5.61], "Zr95": [7.09, 1.93, 6.89], "Zr96": [8.93, 6.11, 10.81], "Zr97": [6.99, 9.75, 2.47], "Zr98": [0.28, 0.51, 7.99], "Zr99": [10.95, 9.33, 10.79], "Zr100": [10.35, 7.87, 5.25], "Zr101": [8.01, 3.36, 1.32], "Zr102": [3.33, 10.3, 8.94], "Zr103": [2.94, 4.11, 0.49], "Zr104": [3.01, 7.53, 6.56], "Zr105": [3.26, 4.99, 3.58], "Zr106": [5.44, 4.09, 9.67], "Zr107": [3.37, 6.56, 9.74], "Zr108": [5.81, 6.78, 0.9], "O109": [0.17, 9.21, 6.58]}}, "gap_in_hse06_ev": 5.24, "gap_in_r2scan_ev": 4.07, "levels": [{"charges": "+1/0", "above_valence_edge_in_hse06_ev": 1.55, "below_conduction_edge_in_hse06_ev": 3.69, "above_valence_edge_in_r2scan_ev": 0.72}, {"charges": "0/−1", "above_valence_edge_in_hse06_ev": 2.06, "below_conduction_edge_in_hse06_ev": 3.18, "above_valence_edge_in_r2scan_ev": 1.2}, {"charges": "−1/−2", "above_valence_edge_in_hse06_ev": 1.39, "below_conduction_edge_in_hse06_ev": 3.85, "above_valence_edge_in_r2scan_ev": 0.65}, {"charges": "0/−2", "above_valence_edge_in_hse06_ev": 1.72, "below_conduction_edge_in_hse06_ev": 3.52, "above_valence_edge_in_r2scan_ev": 0.93}], "vertical_levels": [{"from_charge": "+1", "to_charge": "0", "above_valence_edge_in_hse06_ev": 3.11, "below_conduction_edge_in_hse06_ev": 2.13}, {"from_charge": "0", "to_charge": "+1", "above_valence_edge_in_hse06_ev": -0.03, "below_conduction_edge_in_hse06_ev": 5.27, "notes_on_hse06": ["Here it lies within the valence band."]}, {"from_charge": "−1", "to_charge": "−2", "above_valence_edge_in_hse06_ev": 3.31, "below_conduction_edge_in_hse06_ev": 1.93}, {"from_charge": "−2", "to_charge": "−1", "above_valence_edge_in_hse06_ev": 0.14, "below_conduction_edge_in_hse06_ev": 5.09}], "u_by_charge_in_hse06_ev": {"0": 0.51, "−1": -0.67}, "states_in_hse06": [{"charge": "+1", "unpaired_electrons": 1, "carriers": "on or beside the defect", "lowest_of_the_charges_tried_at_fermi_levels": "below 1.55 eV", "formation_energy_in_hse06_ev": -0.67, "formation_energy_in_r2scan_ev": -0.21, "correction_included_in_hse06_ev": 0.16, "bonds_of_the_added_O": "O at 1.29, Zr at 2.32, Zr at 2.33 Å", "O_atoms_that_moved_over_1.2_angstrom_and_may_have_moved_the_defect": 2, "new_bonds_between_anions": ["O2–O109 at 1.29 Å"], "atoms_with_most_spin": [{"atom": "O2", "spin": 0.53, "from_the_added_atom_angstrom": 1.3, "bonds": "O at 1.29, Zr at 2.26, Zr at 2.79 Å"}, {"atom": "O109", "spin": 0.39}], "unpaired_electrons_tried_in_either_method": [1, 3], "starts": {"HSE06": 1, "r²SCAN": 24}, "largest_force_ev_per_angstrom": 0.036, "relaxed_positions_of_atoms_that_moved_over_0.15_angstrom": {"O2": [2.27, 9.26, 9.6], "O5": [0.95, 8.66, 0.95], "O7": [1.14, 1.55, 1.71], "O9": [8.69, 1.77, 11.23], "O10": [2.05, 6.99, 8.31], "O11": [4.35, 0.35, 7.14], "O15": [8.72, 9.5, 0.33], "O16": [6.8, 5.1, 5.81], "O18": [5.03, 5.97, 8.62], "O19": [7.25, 9.48, 9.15], "O22": [7.22, 7.02, 10.55], "O30": [7.16, 3.85, 10.34], "O31": [9.73, 10.41, 9.32], "O33": [4.32, 8.65, 8.21], "O36": [9.59, 4.06, 11.14], "O39": [5.55, 1.77, 5.37], "O41": [3.46, 10.84, 11.2], "O43": [4.81, 7.89, 10.67], "O47": [7.83, 1.48, 8.7], "O48": [0.32, 0.07, -0.15], "O53": [6.62, 10.81, 0.8], "O54": [9.3, 5.4, 8.95], "O55": [4.78, 5.43, 11.37], "O58": [3.11, 4.64, 9.67], "O63": [4.32, 2.85, 10.87], "O67": [6.19, 2.37, 1.79], "O68": [5.63, 11.43, 9.94], "O69": [3.68, 1.01, 1.91], "O72": [7.29, 7.74, 7.34], "Zr78": [7.81, 11.01, 10.46], "Zr81": [4.96, 1.16, 11.76], "Zr82": [6.14, 7.8, 9.04], "Zr99": [10.55, 9.35, 11.01], "Zr102": [4.02, 10.61, 9.13], "Zr107": [3.34, 6.7, 9.89], "O109": [1.08, 9.57, 9.21]}}, {"charge": "0", "unpaired_electrons": 0, "carriers": "on or beside the defect", "lowest_of_the_charges_tried_at_fermi_levels": "above 1.55 eV and below 1.72 eV", "formation_energy_in_hse06_ev": 0.88, "formation_energy_in_r2scan_ev": 0.51, "bonds_of_the_added_O": "O at 1.44, Zr at 2.17, Zr at 2.27 Å", "O_atoms_that_moved_over_1.2_angstrom_and_may_have_moved_the_defect": 2, "new_bonds_between_anions": ["O2–O109 at 1.44 Å"], "other_minima": [{"uncorrected_energy_over_this_in_hse06_ev": 0.27, "unpaired_electrons": 0}], "unpaired_electrons_tried_in_either_method": [0, 2], "starts": {"HSE06": 3, "r²SCAN": 22}, "largest_force_ev_per_angstrom": 0.007, "relaxed_positions_of_atoms_that_moved_over_0.15_angstrom": {"O2": [2.18, 9.13, 9.88], "O5": [0.93, 8.72, 1.06], "O9": [8.73, 1.78, 11.22], "O15": [8.95, 9.49, 0.14], "O16": [6.79, 5.09, 5.82], "O18": [5.04, 6.01, 8.63], "O19": [7.31, 9.48, 9.14], "O22": [7.22, 7.03, 10.53], "O24": [2.4, 1.15, 8.73], "O30": [7.16, 3.84, 10.39], "O33": [4.23, 8.54, 8.23], "O36": [9.6, 4.09, 11.12], "O37": [2.21, 6.24, 0.15], "O41": [3.47, 10.89, 11.28], "O43": [4.82, 7.98, 10.67], "O46": [1.45, 3.27, 10.99], "O48": [0.41, 0.12, -0.22], "O53": [6.68, 10.78, 0.81], "O55": [4.81, 5.48, 11.39], "O58": [3.1, 4.71, 9.67], "O63": [4.33, 2.88, 10.85], "O67": [6.22, 2.38, 1.78], "O68": [5.53, 11.28, 9.95], "O69": [3.76, 1.02, 1.93], "O72": [7.22, 7.81, 7.29], "Zr78": [7.92, 10.94, 10.49], "Zr81": [5.01, 1.17, 11.71], "Zr82": [6.14, 7.84, 9.04], "Zr94": [6.91, 7.2, 5.49], "Zr102": [3.84, 10.48, 9.24], "Zr106": [5.34, 4.22, 9.69], "Zr107": [3.3, 6.84, 9.84], "O109": [1.1, 9.47, 9.0]}}, {"charge": "−1", "unpaired_electrons": 1, "carriers": "on or beside the defect", "formation_energy_in_hse06_ev": 2.94, "formation_energy_in_r2scan_ev": 1.71, "correction_included_in_hse06_ev": -0.01, "bonds_of_the_added_O": "Zr at 2.03, Zr at 2.03, Zr at 2.18 Å", "O_atoms_that_moved_over_1.2_angstrom_and_may_have_moved_the_defect": 2, "atoms_with_most_spin": [{"atom": "O60", "spin": 0.66, "from_the_added_atom_angstrom": 2.8, "bonds": "Zr at 2.12, Zr at 2.28, Zr at 2.32 Å"}, {"atom": "O72", "spin": 0.33, "from_the_added_atom_angstrom": 4.1, "bonds": "Zr at 2.15, Zr at 2.19, Zr at 2.19, Zr at 2.64 Å"}], "unpaired_electrons_tried_in_either_method": [1], "starts": {"HSE06": 1, "r²SCAN": 25}, "largest_force_ev_per_angstrom": 0.023, "relaxed_positions_of_atoms_that_moved_over_0.15_angstrom": {"O4": [8.6, 8.95, 5.55], "O8": [3.01, 0.94, 4.52], "O21": [7.43, 10.99, 6.4], "O25": [8.44, 10.69, 3.18], "O27": [5.58, 0.04, 3.5], "O51": [9.9, 0.14, 6.72], "O59": [2.05, 3.49, 4.44], "O60": [7.58, 7.52, 7.72], "O63": [4.75, 2.47, 10.63], "O64": [10.79, 9.68, 4.43], "O72": [6.17, 8.84, 7.03], "Zr86": [5.51, 10.4, 5.64], "Zr87": [3.1, 1.56, 6.41], "Zr90": [9.25, 0.25, 4.73], "O109": [-0.78, 8.19, 7.33]}}, {"charge": "−2", "unpaired_electrons": 0, "lowest_of_the_charges_tried_at_fermi_levels": "above 1.72 eV", "formation_energy_in_hse06_ev": 4.33, "formation_energy_in_r2scan_ev": 2.36, "correction_included_in_hse06_ev": 0.09, "bonds_of_the_added_O": "Zr at 2.03, Zr at 2.05, Zr at 2.18 Å", "O_atoms_that_moved_over_1.2_angstrom_and_may_have_moved_the_defect": 3, "unpaired_electrons_tried_in_either_method": [0], "starts": {"HSE06": 2, "r²SCAN": 16}, "largest_force_ev_per_angstrom": 0.006, "relaxed_positions_of_atoms_that_moved_over_0.15_angstrom": {"O2": [1.39, 9.87, 9.26], "O4": [8.59, 8.89, 5.54], "O8": [3.06, 0.92, 4.53], "O18": [5.09, 5.96, 8.6], "O19": [7.4, 9.5, 9.21], "O21": [7.45, 11.0, 6.38], "O22": [7.23, 7.05, 10.5], "O23": [6.11, 8.58, 4.25], "O25": [8.48, 10.65, 3.21], "O41": [3.27, 10.67, 11.19], "O43": [4.84, 7.88, 10.63], "O51": [9.9, 0.09, 6.72], "O54": [9.37, 5.33, 8.99], "O55": [4.84, 5.41, 11.35], "O59": [2.06, 3.48, 4.41], "O60": [7.71, 7.28, 7.66], "O63": [4.5, 2.77, 10.88], "O64": [10.8, 9.67, 4.44], "O68": [5.28, 11.03, 9.81], "O69": [3.79, 0.88, 1.81], "O72": [6.17, 8.9, 6.93], "Zr78": [8.1, 10.93, 10.53], "Zr81": [4.89, 0.9, 11.49], "Zr82": [6.16, 7.93, 8.88], "Zr86": [5.5, 10.37, 5.66], "Zr87": [3.08, 1.54, 6.42], "Zr90": [9.26, 0.28, 4.76], "Zr94": [6.95, 7.28, 5.78], "Zr102": [3.53, 10.37, 9.1], "O109": [-0.75, 8.2, 7.33]}}]}